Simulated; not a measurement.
{"formula": "PuTiO3Cl", "space_group": "C2/m", "property": "magnetic ground state among collinear orders", "method": {"name": "r²SCAN+U (U = 1 eV on Pu and 1.4 eV on Ti)", "program": "dft", "known_error": "Our tests don't give its error for the magnetic order of a compound of Np or Pu, and it can choose the wrong order, or give one to a crystal that really has none."}, "notes": ["The moments are spins alone, and a site's is that within a sphere whose radius is about 0.4 of its atom's shortest bond.", "A label such as O2 counts that element's sites, in the structure's order.", "The values with spin–orbit coupling rest on a further run, with no atom moved and the spins started along c. All the others leave it out. A small change in an actinide's spin doesn't show that the coupling matters little.", "The moments on plutonium are the spins alone, without the orbital moment, which opposes the spin and is usually as large or larger. The real moments on plutonium, and their order, may be quite different, or they may vanish. With five 5f electrons plutonium's real moment is about 1 μB at most, and with six it is zero, so a larger spin here doesn't mean a larger real moment.", "With spin–orbit coupling a gap in r²SCAN+U is usually too narrow, so it needn't be nearer the real one than the gap without."], "caution": "Some of these results are doubtful; see the notes after them.", "values": {"magnetic_order": "ferromagnetic", "kind_of_order_is_decided_in_this_method": false, "net_moment_μB_per_formula_unit": 5.0, "magnetisation_T": 0.61, "site_moments_μB": {"Pu": 4.3, "O2": -0.03}, "with_spin_orbit": {"sizes_of_spin_moments_μB": {"Pu": 4.13}, "net_spin_moment_μB_per_formula_unit": 4.85}, "without_it_on_the_same_k_points": {"sizes_of_spin_moments_μB": {"Pu": 4.3}, "net_spin_moment_μB_per_formula_unit": 5.0}, "list_of_orders": [{"order": "parallel spins", "energy_meV_per_magnetic_atom": 0}, {"order": "spins opposed in none of the Pu–Pu pairs at 3.94 Å, none at 4.82 Å, none at 5.12 Å and all at 6.29 Å", "energy_meV_per_magnetic_atom": 0.3}, {"order": "spins opposed in none of the Pu–Pu pairs at 3.94 Å, all at 4.82 Å, all at 5.12 Å and none at 6.29 Å", "energy_meV_per_magnetic_atom": 0.4}, {"order": "spins opposed in none of the Pu–Pu pairs at 3.94 Å, all at 4.82 Å, all at 5.12 Å and all at 6.29 Å", "energy_meV_per_magnetic_atom": 0.7}, {"order": "spins opposed in all of the Pu–Pu pairs at 3.94 Å, half at 4.82 Å, none at 5.12 Å and half at 6.29 Å", "energy_meV_per_magnetic_atom": 1.8}]}, "structure": {"cell": {"a": 9.791, "b": 3.937, "c": 10.331, "beta": 106.62}, "sites": [["Pu", "4i", 0.2224, 0, 0.2042], ["Ti", "4i", 0.3782, 0, 0.5629], ["O", "4i", 0.1683, 0, 0.4418], ["O", "4i", 0.3505, 0, 0.7354], ["O", "4i", 0.4233, 0, 0.3816], ["Cl", "4i", 0.1119, 0, 0.9011]], "relaxed_in": "r²SCAN+U (U = 1 eV on Pu and 1.4 eV on Ti)", "starting_structure": "a guess, made by putting other elements into another crystal's structure, and relaxing or resizing it with learned potentials"}, "ground_state": {"method": "r²SCAN+U", "program": "dft", "energy_above_hull_meV_per_atom": 0}, "notes_on_the_results": {"notes": ["By their coarse meshes of k-points, the list's energies can be several meV off.", "The magnetic order is undecided, since the lowest states are too close to rank with confidence. One of them has opposed spins and no net moment, and the values are for another.", "This is the lowest state found from 13 collinear starts. The list's distances and energies, per Pu, are from rougher runs with fewer k-points, on the structure relaxed from parallel spins. With the full k-points, and relaxed only where that promised a gain, the best other state lies 0.3 meV per Pu higher. The gap depends on the order: in r²SCAN+U and on the same k-points, another state, with opposed spins and no net moment, has a gap that is 0.05 eV wider. The list leaves out further states, from +0.9 up.", "The electrons with a U may settle in several states, and this is the lowest that a search found in this cell."]}}